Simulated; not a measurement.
{"subject": "a clean grain boundary", "material": "W (bcc)", "boundary": "Σ37 (743)[-111] symmetric tilt boundary", "method": "Plane-wave PAW DFT in our DFT code, at 0 K, without vibrations or spin–orbit coupling. The cell is a periodic bicrystal of 70 atoms, with two equivalent boundaries about 13 Å apart. r²SCAN relaxed its atoms (to 0.01 eV/Å, from a shaken start in place of the program's test for saddles) and its third vector, with the other two held at r²SCAN's bulk lattice. The boundary's energy is the bicrystal's excess over the perfect crystal, on the same k-points in the plane. The work of separation is the energy to part one boundary into two faces in the same repeat, so it has no plastic work and no larger reconstruction. The faces are as the cut leaves them, and may keep part of the boundary. r²SCAN relaxed the faces on a coarser mesh, and their energy is on the bicrystal's. The values in PBEsol and RPBE are single points on r²SCAN's structures, scaled evenly to each method's own bulk volume. The bicrystal's mesh has 78 k-points, a Gaussian smearing of 0.15 eV is extrapolated to none, and the smooth cutoff's middle is 450 eV in r²SCAN, 450 eV in PBEsol and 450 eV in RPBE. The search for lower electronic states was on for these energies.", "search": "Potentials only proposed the structures. 1,334 trials, many with annealing, varied the grains' slide and the boundary's number of atoms, in repeats of up to 2 coincidence cells. Most ran on the learned potential NEP89, and the learned potential PET-MAD ranked the best. The first two searches, which were independent, ended on the same energy. r²SCAN relaxed 3 candidates, and this is the lowest that ended soundly, or the simplest within 0.003 J/m² plus 0.7% of it. The cut is the weakest that the potential found among 51 flat and wavy ones, with the two weakest compared in r²SCAN.", "lab_check": "This sort missed its lab check, of clean boundaries in metals. The median of three of our higher-energy boundaries stood for a polycrystal. The energies were measured hot, and ours are at 0 K. Works of separation are unchecked.", "our_tests": "These are of samples from all our crystals. Of 62 boundaries searched again, about three times as long and from other seeds, 4 fell by 3 to 5% in energy and no other by over 1%. In 30, grains 1.7 times as thick changed the energy by 1.3% on average (at most 6.5%), and the excess volume by 0.03 Å (10% of its mean). Relaxing 13 again, with no symmetry and the program's own tolerances and test for saddles, left 12 within 0.5%, while one grain of the other transformed. On six, VASP's r²SCAN was within 3% of our DFT code's in the work of separation, and in the energy within 4%, or 0.003 J/m² for a twin of 0.02.", "doubts": ["Some of these results are doubtful; see the notes after them."], "geometry": {"relation": "The upper grain is the lower one turned by 180° about the boundary's normal.", "disorientation_deg": 50.6, "lower_grain's_directions": {"x": "[-111]", "y": "[1 -10 11]"}, "r²SCAN_lattice_constants_A": [3.169, 3.169, 3.169], "in_series": ["symmetric tilt about [-111], at 50.6° (the tilt angle, which is 0° on (110))"]}, "boundary_energy_J_m2": {"r²SCAN": 2.047, "PBEsol": 1.944, "RPBE": 1.816}, "work_of_separation_J_m2": {"r²SCAN": 5.57, "PBEsol": 5.76, "RPBE": 4.85}, "agreement": "The methods agree on the sign of the boundary's energy, and span 11% of r²SCAN's value. The methods agree on the sign of the work of separation, and span 16% of r²SCAN's value.", "r²SCAN_plain_faces": {"about": "r²SCAN relaxed the perfect crystal's slab, 14 Å thick or more and in its smallest repeat, at the flat cut on this plane that the potential found weakest. Where the grains' planes differ, it's the mean of their two slabs. The work to those faces is the work of that cleaving less the boundary's energy.", "work_of_cleaving_the_perfect_crystal_J_m2": 7.6, "work_of_separation_to_those_faces_J_m2": 5.55}, "r²SCAN_form": {"about": "A bond joins atoms within 3.83 Å. An atom is disturbed if its nearest shells, of twelve or more atoms, lie, as a root mean square, over a tenth of the shortest bond from their places in either grain. A hole's radius is the distance from its middle to the nearest nucleus. Counts are for one boundary.", "excess_volume_A3_per_A2": 0.18, "repeat_in_coincidence_cells": 1, "repeat's_area_A2": 43.2, "the_boundary's_plane_is": "no mirror or glide plane", "disturbed_atoms_per_nm2": 27.8, "net_bonds_missing_per_nm2": 6.9, "bonds_cut_in_separation_per_nm2": 60.2, "shortest_distances_A": {"bicrystal": {"W–W": 2.54}, "bulk": {"W–W": 2.74}}, "roomiest_hole's_radius_A": {"bicrystal": 2.07, "bulk": 1.77}}, "r²SCAN_sites": {"about": "The 12 most disturbed of the boundary's unlike sites, and then the bulk's.", "columns": ["element", "height_over_the_boundary_A", "in_each_repeat", "bonds", "shortest_bond_A", "mean_bond_A", "voronoi_volume_A3", "bader_charge_e"], "rows": [["W", 0.1, 1, 13, 2.54, 2.91, 15.9, -0.07], ["W", 0.6, 1, 14, 2.67, 3.08, 18.3, 0.03], ["W", 0.22, 1, 14, 2.72, 2.94, 16.3, 0.02], ["W", 0.25, 1, 14, 2.74, 2.99, 17.0, 0.02], ["W", -2.23, 1, 12, 2.54, 2.82, 15.5, -0.1], ["W", -1.17, 1, 13, 2.74, 2.98, 17.5, -0.05], ["W", -2.77, 1, 15, 2.65, 3.1, 17.9, 0.06], ["W", 1.52, 1, 14, 2.65, 2.94, 15.8, 0.0], ["W", 1.61, 1, 13, 2.67, 2.91, 16.3, -0.02], ["W", 1.77, 1, 13, 2.67, 2.92, 16.5, 0.01], ["W", -1.14, 1, 13, 2.73, 2.92, 16.3, -0.03], ["W", -1.12, 1, 14, 2.65, 2.93, 15.5, -0.01], ["W", "bulk", null, 14, 2.74, 2.93, 15.9, 0.0]]}, "r²SCAN_other_forms": [{"repeat_in_coincidence_cells": 1, "boundary_energy_J_m2": 2.169, "excess_volume_A3_per_A2": 0.18}, {"repeat_in_coincidence_cells": 1, "boundary_energy_J_m2": 2.244, "excess_volume_A3_per_A2": 0.2}], "r²SCAN_structure": {"about": "The relaxed bicrystal, in Cartesian Å. One boundary lies at z = 13.08, and the other at about 0.", "cell": [[2.744, 0.0, 0.0], [-0.915, 15.739, 0.0], [0.0, 0.0, 26.157]], "atoms": ["W 1.39 14.18 0.10", "W 1.41 9.70 0.22", "W 1.38 5.21 0.25", "W 1.29 0.90 0.60", "W 0.39 12.04 1.52", "W 0.42 7.56 1.61", "W 0.40 3.13 1.77", "W -0.48 14.41 2.52", "W -0.50 9.89 2.83", "W 2.25 5.43 2.94", "W 2.24 1.02 3.32", "W 1.31 12.24 4.01", "W 1.32 7.77 4.18", "W 1.32 3.32 4.39", "W 0.41 14.58 5.03", "W 0.41 10.12 5.41", "W 0.41 5.65 5.55", "W 0.40 1.18 5.92", "W -0.50 12.45 6.57", "W 2.24 8.00 6.78", "W 2.24 3.53 6.95", "W 1.33 14.75 7.62", "W 1.33 10.33 8.01", "W 1.33 5.87 8.12", "W 1.30 1.37 8.44", "W 0.44 12.64 9.21", "W 0.43 8.19 9.37", "W 0.41 3.73 9.46", "W -0.46 14.93 10.31", "W -0.48 10.50 10.65", "W 2.24 6.02 10.69", "W 2.18 1.57 10.84", "W 1.40 12.81 11.91", "W 1.34 8.28 11.94", "W 1.30 3.84 11.96", "W 0.44 1.56 13.18", "W 0.42 6.04 13.30", "W 0.45 10.53 13.33", "W 0.54 14.84 13.68", "W 1.44 3.70 14.60", "W 1.41 8.18 14.69", "W 1.43 12.61 14.85", "W 2.31 1.33 15.60", "W 2.33 5.85 15.91", "W -0.42 10.31 16.02", "W -0.41 14.72 16.40", "W 0.52 3.50 17.09", "W 0.51 7.97 17.26", "W 0.51 12.42 17.47", "W 1.42 1.15 18.11", "W 1.42 5.62 18.48", "W 1.41 10.09 18.63", "W 1.43 14.56 19.00", "W 2.33 3.29 19.65", "W -0.41 7.74 19.85", "W -0.41 12.21 20.03", "W 0.50 0.99 20.70", "W 0.50 5.41 21.09", "W 0.50 9.86 21.20", "W 0.53 14.37 21.51", "W 1.39 3.10 22.28", "W 1.40 7.55 22.45", "W 1.42 12.01 22.54", "W 2.29 0.81 23.39", "W 2.31 5.24 23.72", "W -0.41 9.71 23.77", "W -0.35 14.17 23.92", "W 0.42 2.93 24.99", "W 0.49 7.45 25.02", "W 0.53 11.89 25.04"]}, "notes_on_the_results": {"doubts": ["The grains are distorted even in their middles (an atom's neighbours lie up to 0.17 Å from their places), so the two boundaries interact. ", "Its other forms may differ from it only in their grains' thickness."]}, "run_times": ["search for the boundary's low forms, on the learned potential NEP89 (in LAMMPS) and the learned potential PET-MAD, 2 runs: 311 to 317 s each on 16 vCPUs (Intel Xeon).", "r²SCAN relaxation of the bulk, in our DFT code (1 atoms): 18 s on 16 vCPUs (AMD EPYC).", "r²SCAN relaxation of one form of the boundary, with single points of it and of the perfect crystal, in our DFT code, 3 runs (70 to 72 atoms): 330 to 755 s each on 16 vCPUs (AMD EPYC, Intel Xeon).", "r²SCAN single points of the bicrystal and the perfect crystal, in our DFT code (70 atoms): 2,158 s on 16 vCPUs (Intel Xeon).", "search for the weakest cut, on the learned potential PET-MAD (70 atoms): 88 s on 16 vCPUs (AMD EPYC).", "r²SCAN relaxation and single point of the cleaved cell, in our DFT code, 2 runs (70 atoms): 1,979 to 2,496 s each on 16 vCPUs (AMD EPYC).", "PBEsol relaxation of the bulk, in our DFT code (1 atoms): 13 s on 16 vCPUs (AMD EPYC).", "PBEsol single points of the bicrystal and the perfect crystal, in our DFT code (70 atoms): 445 s on 16 vCPUs (Intel Xeon).", "PBEsol single point of the cleaved cell, in our DFT code (70 atoms): 937 s on 16 vCPUs (AMD EPYC).", "RPBE relaxation of the bulk, in our DFT code (1 atoms): 14 s on 16 vCPUs (AMD EPYC).", "RPBE single points of the bicrystal and the perfect crystal, in our DFT code (70 atoms): 942 s on 16 vCPUs (Intel Xeon).", "RPBE single point of the cleaved cell, in our DFT code (70 atoms): 23 s on one H100.", "r²SCAN single points of the bicrystal and the perfect crystal, in our DFT code, 2 runs (37 to 70 atoms): 33 to 49 s each on one H100.", "search for the perfect crystal's weakest flat cut, on the learned potential PET-MAD (39 atoms): 20 s on 8 vCPUs (AMD EPYC).", "r²SCAN relaxation and single point of the cleaved cell, in our DFT code (39 atoms): 33 s on one H100."]}